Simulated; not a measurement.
{"property": "migration barrier of a dopant or an impurity", "host": "LaAlO3", "host_structure": "rhombohedral", "guest": "P", "defect": "interstitial P", "charge": -1, "unpaired_electrons": 0, "choice_of_charge": "A rough first look in r²SCAN tried the charges +5, +3, +1 and −1. This one was taken as the lowest of those over part of the gap. It needn't be the stable one at a given Fermi level.", "definition": "The highest point of the lowest path that was found on which the guest can travel without end in at least one direction, counted from the defect's lowest form (a form is a relaxed local minimum), at a fixed charge and spin. As for diffusion in equilibrium, the path needn't pass through that form, though a guest that starts there has to get out of it first. The guest may take a host atom's site while that atom stays beside it (within 3.3 Å for the lowest form, unless the path has a lower one, and about 4.7 Å on the way, or 0.3 Å more in the larger cell). It leaves out the energy to form the defect, and any trapping at others.", "method": "Plane-wave PAW DFT in our DFT code, on the host's r²SCAN lattice, with the supercell fixed and all atoms free. Forms were relaxed from many starts and joined by climbing-image elastic bands, in r²SCAN at 420 eV, in 80 sites with one mean-value k-point. The search then went on from its low forms and hops in 270 sites with the Γ point. In all it took 205 relaxations and 144 bands in r²SCAN. r²SCAN's barrier is from single points on the deciding structures, at 520 eV with one mean-value k-point. HSE06's adds to each of those the change from r²SCAN to HSE06 in the 80-site cell, where both relaxed the forms and the bands. HSE06 had no search of its own. The barrier has no spin polarisation. Single points at 420 eV, with the searches' k-points, then tested the lowest form and the highest saddle against r²SCAN's triplet and, if that lay under 2.5 eV above, against a start with opposite spins. Warnings about magnetism can come from those. A charged cell has a uniform background, and no correction, which would nearly cancel in a barrier. There is no zero-point, thermal, spin–orbit or added dispersion term.", "known_errors": "Against measured barriers of interstitials, r²SCAN missed 13 in covalent semiconductors, mostly silicon, by 0.11 eV on average (at worst 0.75 too low); 5 of H, Li and He in TiO₂, SnO₂ and In₂O₃ by 0.42 eV on average (at worst 1.15 too low); and 10 loosely measured ones, most in nitrides, by 0.43 eV on average (at worst 1.15 too low). HSE06 did about as well. None was of a halogen or in HfO₂, ZrO₂ or Al₂O₃, and a measured barrier can include trapping or be along a harder direction. The search can miss a lower form or path. A second one, with other random starts and twice the effort, moved 3 of 97 barriers by over 0.1 eV. VASP, on the same structures, came within 0.02 eV of 18 r²SCAN barriers of closed-shell defects in hosts with a gap, on average, and 0.11 at worst.", "doubts": ["Some of these results are doubtful; see the notes after them."], "migration_barrier_eV": {"r2SCAN": 1.15, "HSE06": 1.09}, "r2SCAN_barrier_is_for_travel": "in all three dimensions", "directions": {"about": "These are r²SCAN's as relaxed, and those by extent count from form A. Directions and planes are in the conventional cell, and stand for their equivalents, which together may span more dimensions than one path does. All but the lowest had a lighter search, and so are upper bounds.", "r2SCAN_barriers_by_extent_of_travel_eV": {"in all three dimensions": 1.14}}, "path": {"about": "Structures and energies here are r²SCAN's as relaxed, before the final single points, and energies count from form A. A letter stands for all of a form's copies by symmetry, and a hop may be taken either way. Up to five of the lowest forms are listed, with those on the path. Other atoms than those named may lie well off their sites.", "forms": {"A": {"r2SCAN_energy_eV": 0.0, "is": "P 0.4 Å from a site of O, with a displaced O atom 1.6 Å from it. Nearest to the guest are 1 O at 1.64 Å."}, "B": {"r2SCAN_energy_eV": 0.03, "is": "P 0.4 Å from a site of O, with a displaced O atom 1.6 Å from it. Nearest to the guest are 1 O at 1.64 Å."}, "C": {"r2SCAN_energy_eV": 0.04, "is": "P 0.3 Å from a site of O, with a displaced O atom 1.6 Å from it. Nearest to the guest are 1 O at 1.64 Å."}, "D": {"r2SCAN_energy_eV": 0.04, "is": "P on a site of O, with a displaced O atom 1.6 Å from it. Nearest to the guest are 1 O at 1.64 Å."}, "E": {"r2SCAN_energy_eV": 0.06, "is": "P on a site of O, with a displaced O atom 1.6 Å from it. Nearest to the guest are 1 O at 1.64 Å."}, "F": {"r2SCAN_energy_eV": 0.1, "is": "P on a site of O, with a displaced O atom 1.6 Å from it. Nearest to the guest are 1 O at 1.63 Å."}}, "hops": [{"hop": 1, "between": ["D", "A"], "largest_moves": "O by 1.6 Å and P by 0.4 Å", "r2SCAN_energies_along_it_eV": [0.04, 0.08, 0.36, 0.78, 0.26, 0.0]}, {"hop": 2, "between": ["D", "C"], "largest_moves": "O by 1.6 Å and P by 0.4 Å", "r2SCAN_energies_along_it_eV": [0.04, 0.23, 0.74, 0.39, 0.14, 0.09, 0.04]}, {"hop": 3, "between": ["C", "B"], "largest_moves": "P by 2.1 Å, O by 1.2 Å and O by 1.2 Å", "r2SCAN_energies_along_it_eV": [0.04, 0.13, 0.61, 1.14, 0.51, 0.05, 0.05, 0.04, 0.03], "is_the_highest": true}, {"hop": 4, "between": ["B", "F"], "largest_moves": "O by 1.0 Å and P by 0.5 Å", "r2SCAN_energies_along_it_eV": [0.03, 0.11, 0.24, 0.15, 0.1]}, {"hop": 5, "between": ["A", "F"], "largest_moves": "O by 1.0 Å and P by 0.5 Å", "r2SCAN_energies_along_it_eV": [0.0, 0.06, 0.24, 0.16, 0.1]}], "a_sequence_of_hops_that_repeats": [1, 2, 3, 4, 5], "at_the_highest_saddle": "Nearest to the guest are 2 O at 1.91 Å and 1 Al at 2.08 Å."}, "r2SCAN_as_relaxed_by_sites_in_the_supercell_eV": {"80": 1.38, "270": 1.14, "80, for the larger cell's form and saddle": 1.47}, "structures": {"about": "The cells are the host's r²SCAN ones. The atoms are those within 4.5 Å of the guest, in Å from it, as r²SCAN relaxed them. The saddle needn't lie beside the lowest form.", "space_group": "R-3c (167)", "conventional_cell_ang": [[5.368, 0.0, 0.0], [-2.684, 4.649, 0.0], [0.0, 0.0, 13.11]], "supercell_ang": [[-8.052, -4.649, 13.11], [-8.052, 4.649, -13.11], [0.0, -9.297, -13.11]], "lowest_form": ["P 0.00 0.00 0.00", "O 0.65 1.47 0.35", "Al -1.43 -0.63 1.44", "Al 1.75 1.21 -1.11", "O -1.14 -2.17 0.21", "La -1.22 -0.60 -2.29", "La 1.61 -2.18 0.09", "O 1.59 -0.44 -2.30", "O 2.87 0.17 0.03", "O 0.07 -1.29 2.57", "O -2.89 0.03 0.32", "La -1.31 2.64 0.09", "O -1.43 0.97 2.40", "O 0.39 1.99 -2.18", "La 1.52 0.91 2.42", "O -2.38 1.64 -2.00", "O 0.26 -2.90 -2.04", "O 2.14 2.97 -0.23", "O -2.54 -1.54 2.41", "O 2.86 -1.38 2.29", "Al -1.17 -3.62 -0.97", "O 0.28 3.20 2.30", "Al 1.54 -2.07 -3.20", "Al -3.89 0.98 -0.96", "O 3.10 1.66 -2.18", "Al -1.13 2.56 -3.17", "O -2.44 -2.76 -2.12", "Al 1.49 -2.13 3.43", "Al 4.19 -0.52 1.18", "Al -1.17 2.54 3.39", "La -3.88 -2.13 0.11", "La -1.15 -3.65 2.31"], "highest_saddle": ["P 0.00 0.00 0.00", "O 0.92 -0.86 -1.44", "O -1.21 0.37 1.44", "Al -1.04 -1.80 0.00", "La 2.25 0.29 1.27", "La -0.87 2.09 -1.27", "O 0.28 -2.43 1.36", "O -2.25 -0.97 -1.36", "O 0.49 2.69 1.07", "O 2.09 1.77 -1.07", "Al 2.02 0.27 -2.26", "Al -0.78 1.89 2.26", "O -0.67 -3.13 -1.02", "O -2.37 -2.15 1.02", "O 0.53 1.09 -3.19", "O 0.68 1.01 3.19", "La -0.72 -1.30 -3.25", "La -0.76 -1.27 3.25", "La 1.95 -2.93 -1.08", "La -3.51 0.22 1.08", "O -2.20 2.75 1.28", "O 3.48 -0.53 -1.28", "Al 1.91 3.31 0.00", "O -3.32 1.70 -1.00", "O 3.13 -2.03 1.00", "O -2.17 1.01 -3.33", "O 1.96 -1.37 3.33", "Al -3.48 0.17 -2.19", "Al 1.88 -2.93 2.19", "O 2.04 -1.20 -3.56", "O -2.06 1.16 3.56", "O 0.65 4.09 -1.26", "O 3.22 2.61 1.26"]}, "notes_on_the_results": {"doubts": ["r²SCAN's barrier changed by -0.32 eV from the smaller supercell to the larger, so it may not be converged in the cell's size."]}, "warnings_in_any_run_including_those_set_aside": {"cutoff_below_recommended": "The cutoff of 420 eV is below the recommended 500 eV.", "neb_end_point": "The last end point is at least 0.029 eV higher than another geometry on the same side of the energy maximum, so the barrier from this end point is underestimated.", "lost_moment": "An atom or the cell lost its initial magnetic moment."}, "run_times": ["a first look at one charge, with several r²SCAN relaxations side by side, in our DFT code (81 atoms): 764 s on 16 vCPUs (Intel Xeon).", "a stretch of the search, which is many r²SCAN relaxations and elastic bands, in our DFT code, 6 runs (81 to 271 atoms): 1,052 to 6,826 s each on 16 vCPUs (AMD EPYC).", "r²SCAN single point, in our DFT code, 2 runs (81 atoms): 13 to 17 s each on 16 vCPUs (AMD EPYC).", "r²SCAN single point, at the higher cutoff and on the finer mesh, in our DFT code, 5 runs (271 atoms): 86 to 101 s each on 16 vCPUs (AMD EPYC).", "relaxations in r²SCAN and then in HSE06, in our DFT code, 3 runs (81 atoms): 78 to 94 s each on 16 vCPUs (AMD EPYC).", "elastic bands in r²SCAN and then in HSE06, with their ends' relaxations, in our DFT code, 2 runs (81 atoms): 375 to 457 s each on 16 vCPUs (AMD EPYC).", "HSE06 single point, in our DFT code (81 atoms): 110 s on 16 vCPUs (Intel Xeon).", "r²SCAN single points that test a closed shell against spin-polarised states, in our DFT code (271 atoms): 306 s on 16 vCPUs (AMD EPYC).", "r²SCAN and HSE06 single points that test a closed shell against spin-polarised states, in our DFT code, 2 runs (81 atoms): 155 to 166 s each on 16 vCPUs (AMD EPYC)."]}